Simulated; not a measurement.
{"step": "SiHF3* → SiHF2* + F*", "face": "Ir(211)", "about": "Part of a network of reactions for the thermal atomic layer deposition of Ir on itself. The slab was cut from the crystal at rev-vdW-DF2's lattice (a = 3.859 Å), and is 8.5 Å thick, with its lowest 50% of atoms held. It has (111) terraces three atoms wide, between (100) steps. In rev-vdW-DF2's tests of this slab with Cl, CO and an adatom, a finer k-mesh than the energies' moved an energy of adsorption by up to 0.008 eV (0.4%), a wider cell (where the site was the same) by 0.009 eV (0.5%), and more held layers by 0.02 eV (1.2%), where the percentages are of those energies' mean size.", "method": "Plane-wave PAW DFT in our DFT code. rev-vdW-DF2 made the structures and vibrations, from starts that learned potentials proposed, and r²SCAN+rVV10, optB88-vdW and RPBE are single points on those structures. optB88-vdW is close kin to rev-vdW-DF2, so their agreement shows little, and RPBE has no dispersion, so it binds large fragments too weakly. A star marks what is adsorbed. Each fragment is alone in its cell on a clean face, where a film that grows is crowded and rough. Energies are electronic, with no zero-point energy unless they say so. The slab is Ir72, with its lowest 36 atoms held, in a cell of 1.09 nm² by 25 Å, with a dipole correction. Its k-mesh is 2×2 shifted for structures and 3×3 shifted for energies, which are extrapolated from a Gaussian smearing of 0.2 eV. Each energy had a search for lower electronic states. rev-vdW-DF2's also tested for a magnet, and the other methods have spin only where it found one. Wavenumbers are with the slab held still, so by the reduced mass the stretch of a bond to one of its atoms is too low, by up to about half where that atom is much the lighter. Reactants and products are each at their lowest found, and apart, from runs that aren't among those timed here. For a metal complex that any cycle doses, a whole silane, H2, O2, O3 and N2O, that is only among the forms in which it lands from the gas. Free molecules and solids were relaxed in rev-vdW-DF2 too, in cells and meshes of their own, and each method has one cutoff for them and the slab. Atoms count as bonded within 1.22 times the sum of their covalent radii plus 0.1 Å, and hollows of different stacking aren't told apart.", "search": "The learned potential PET-MAD began 18 scans and 40 guesses with the bonds half made, and refined the lowest, which it also tried at 24 other places. Another learned potential climbed from 32 copies of the lowest tops. DFT tried 3 of the lowest paths, and a lower one may exist. Moves between sites and conformers are taken to be faster than the step. One calculator jumped between all these structures, which is the likely cause of any warning on its trajectory's energy.", "known_errors": ["Against 15 barriers of small molecules on Ru, Rh, Ir and NiAl, derived from measurements (three are those of functionals that match molecular beams, one of them RPBE), the mean absolute error was 0.41 eV (46% of the mean size) in rev-vdW-DF2, 0.50 (55%) in r²SCAN+rVV10, 0.35 (39%) in optB88-vdW and 0.16 (18%) in RPBE. On average rev-vdW-DF2 put the 7 from the gas 0.56 eV (77%) too low, the 5 splittings on the surface 0.29 eV (31%) too low and the 3 recombinations 0.28 eV (22%) too high. In rev-vdW-DF2, 29 differences between them of over 0.2 eV (0.87 on average) were 58% off, and 86% had the right sign. So rev-vdW-DF2 missed our pass mark (0.2 eV and 25%, with differences under 50% off and 85% right in sign). RPBE met it. Trends between faces are barely tested. No measured case had a halogen, a precursor or a large ligand, or was on Mo or a silicide.", "A random 162 steps were searched again on PET-MAD alone, about three times as hard and from another seed. In rev-vdW-DF2 its top was over 0.1 eV lower (about 14% of a typical barrier) in 24, and that much higher in 11. Only 10 of the lower ones were converged saddles that lead to the products, and those were at most 0.5 eV lower.", "As a test of the program alone, VASP made r²SCAN+rVV10 single points on the same structures for 1099 steps of smaller fragments without spin. Its barriers differed from our DFT code's by a mean 0.004 eV (0.6% of their mean size), and by at most 0.03."], "outcome": "The top is a saddle that was converged on DFT's forces, with a negative curvature along its mode. DFT relaxations from its two sides gave the structures before and after it. Those could stop at 0.05 eV/Å, so either may be a shelf and no true minimum. It's the highest point of a path of several stages, not all of which DFT followed.", "top_above_the_reactants_eV": {"rev-vdW-DF2": 0.77, "r²SCAN+rVV10": 0.67, "optB88-vdW": 0.83, "RPBE": 1.0, "range": "0.33 eV, 40% of their mean size (0.16 eV without RPBE)"}, "top_above_the_free_molecule_eV": {"rev-vdW-DF2": 0.51, "r²SCAN+rVV10": 0.27, "optB88-vdW": 0.49, "RPBE": 1.15, "range": "0.88 eV, 145% of their mean size (0.24 eV without RPBE)", "signs": "agree"}, "reaction_energy_eV": {"rev-vdW-DF2": -0.06, "r²SCAN+rVV10": -0.23, "optB88-vdW": -0.01, "RPBE": 0.15, "range": "0.38 eV, 338% of their mean size (0.22 eV without RPBE)", "signs": "differ, but only by RPBE's"}, "rates": {"about": "By transition-state theory, at kT/h over the highest in free energy of the top and the two sides, with no tunnelling, diffusion or count of equivalent paths. Where two fragments meet, a constant is per site, and is to be multiplied by both coverages. The adsorbate's atoms vibrate harmonically on a rigid slab, with imaginary modes and those under 50 cm⁻¹ raised to that, which understates the entropy of what is loosely bound.", "°C": [200, 300, 400], "forward": {"rev-vdW-DF2_zero_point_change_to_the_top_eV": -0.05, "rev-vdW-DF2_prefactor_over_the_top_at_300_°C_per_s": "4.8e+11", "log10_rate_constant_per_s": {"rev-vdW-DF2": [4.0, 5.4, 6.3], "r²SCAN+rVV10": [5.1, 6.2, 7.1], "optB88-vdW": [3.3, 4.8, 5.9], "RPBE": [1.5, 3.3, 4.6], "range": [3.6, 2.9, 2.5], "range_without_RPBE": [1.8, 1.4, 1.2]}}, "backward": {"rev-vdW-DF2_zero_point_change_to_the_top_eV": 0.0, "rev-vdW-DF2_prefactor_over_the_top_at_300_°C_per_s": "3.3e+12", "log10_rate_constant_per_s": {"rev-vdW-DF2": [3.7, 5.2, 6.3], "r²SCAN+rVV10": [3.0, 4.7, 5.8], "optB88-vdW": [3.6, 5.1, 6.2], "RPBE": [3.5, 5.1, 6.2], "range": [0.7, 0.5, 0.5], "range_without_RPBE": [0.7, 0.5, 0.5]}}, "from_the_gas": {"about": "Of an ideal gas that is trapped at every collision, and then either leaves or takes this step, on 15 sites a nm².", "collisions_per_site_and_s_at_10_Pa": [8700.0, 7900.0, 7300.0], "log10_chance_per_collision": {"rev-vdW-DF2": [-8.8, -7.7, -6.9], "r²SCAN+rVV10": [-6.3, -5.7, -5.2], "optB88-vdW": [-8.6, -7.5, -6.8], "RPBE": [-15.6, -13.3, -11.7], "range": [9.3, 7.6, 6.5], "range_without_RPBE": [2.5, 2.0, 1.7]}}}, "in_rev-vdW-DF2": {"apart": {"SiHF3*": "no bond to the slab", "F*": "F to 2 Ir", "SiHF2*": "Si to 1 Ir"}, "along_the_path": {"before": {"eV_against_the_top_on_the_structures_mesh": -0.11, "parting_Si2–F5_Å": 1.81, "bonded": "Si to 1 Ir; F to 1 Ir"}, "top": {"eV_against_the_top_on_the_structures_mesh": 0.0, "parting_Si2–F5_Å": 2.67, "bonded": "Si to 1 Ir; F to 1 Ir"}, "after": {"eV_against_the_top_on_the_structures_mesh": -0.4, "parting_Si2–F5_Å": 2.91, "bonded": "Si to 2 Ir; F to 2 Ir"}}, "at_the_top": {"bonds_to_the_slab_Å": {"Si2–Ir(s)": [2.38], "F5–Ir(s)": [2.01]}, "own_bonds_Å": {"F1–Si2": 1.62, "Si2–H3": 1.48, "Si2–F4": 1.64}, "bader_charge_e": -0.23, "bader_charges_e": {"F1": -0.86, "Si2": 2.67, "H3": -0.61, "F4": -0.84, "F5": -0.59}, "work_function_eV": {"clean": 5.53, "with_it": 5.82}, "d_band_centre_of_the_bonded_atoms_when_clean_eV": -1.9, "largest_move_of_a_slab_atom_Å": 0.14, "wavenumbers_cm-1": "76i 43 46 60 124 149 156 292 352 453 736 752 796 821 2204", "structure_Å": "F1 0.00 0.00 2.15; Si2 0.76 1.43 2.15; H3 0.20 2.18 3.29; F4 2.30 1.04 2.56; F5 1.10 4.03 1.61; Ir(s) 0.80 2.69 0.14"}}, "notes": ["SiHF3* is taken as it lands from the gas, with no full bond from its Si to the slab. A form with one may be much lower, and may be the one in which it lands on another face.", "In RPBE the reactant lies above the free molecule at this structure, so that method's rates here mean little."], "doubts": ["Some of these results are doubtful; see the notes after them."], "notes_on_the_results": {"doubts": ["On PET-MAD the molecule broke as it landed in 47 of 112 tries, so it probably also has a faster way to split than this one."]}, "run_times": ["a search for a fragment's poses with the learned potential PET-MAD (77 atoms): 428 s on 16 vCPUs (AMD EPYC).", "a search for a step's saddles with the learned potential PET-MAD (77 atoms): 3,632 s on 16 vCPUs (Intel Xeon).", "rev-vdW-DF2 search for a saddle and its ends in our DFT code, with the learned potential PET-MAD choosing the steps, 2 runs (77 atoms): 636 to 817 s each on 16 vCPUs (AMD EPYC).", "rev-vdW-DF2 relaxation of a slab in our DFT code (72 atoms): 37 s on 16 vCPUs (AMD EPYC).", "rev-vdW-DF2 single point on a slab in our DFT code, with a search for lower electronic states, 3 runs (72 to 77 atoms): 23 to 534 s each on 16 vCPUs (AMD EPYC, Intel Xeon).", "r²SCAN+rVV10 single point on a slab in our DFT code, with a search for lower electronic states, 2 runs (72 to 77 atoms): 120 to 179 s each on 16 vCPUs (AMD EPYC).", "optB88-vdW single point on a slab in our DFT code, with a search for lower electronic states, 2 runs (72 to 77 atoms): 48 to 84 s each on 16 vCPUs (AMD EPYC).", "RPBE single point on a slab in our DFT code, with a search for lower electronic states, 2 runs (72 to 77 atoms): 35 to 37 s each on 16 vCPUs (AMD EPYC).", "searches for saddles and their ends with a learned potential, and not DFT (77 atoms): 23 s on one shared H100.", "rev-vdW-DF2 force constants of an adsorbate by finite differences in our DFT code (77 atoms): 566 s on 16 vCPUs (AMD EPYC)."]}